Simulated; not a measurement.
{"formula": "Y2BiIrO8", "space_group": "Cmmm", "property": "band gap and magnetic moments under pressure", "method": {"name": "r²SCAN, from cells of slightly less and more volume with the shape and atoms relaxed, at 0 K", "program": "dft", "known_error": "In our tests of r²SCAN on nine mostly stiff crystals without moments, the gap's dE/d ln V was on average 1.0 eV from the measured one and its dE/dP 7 meV per GPa, though a soft crystal's error per GPa can be many times that, and those tests say nothing of a magnet's slopes."}, "notes": ["The slopes leave out spin–orbit coupling, which can change them.", "The remaining notes are on the crystal's structure and ground state.", "The magnetic orders were compared without spin–orbit coupling, which is strong on Ir, and can change which is lowest.", "r²SCAN can choose the wrong magnetic order, or give one to a crystal that really has none."], "caution": "Some of these results are doubtful; see the notes after them.", "structure": {"cell": {"a": 6.93, "b": 7.125, "c": 6.652}, "sites": [["Y", "4k", 0, 0, 0.2552], ["Bi", "2b", 0.5, 0, 0], ["Ir", "2c", 0.5, 0, 0.5], ["O", "4g", 0.1991, 0, 0], ["O", "4h", 0.2258, 0, 0.5], ["O", "8n", 0, 0.3209, 0.2705]], "relaxed_in": "r²SCAN", "starting_structure": "a calculated one from the Alexandria database"}, "values": {"gap_slope_with_pressure_meV_per_GPa": null, "gap_slope_with_log_volume_eV": null, "least_direct_gap_slope_with_log_volume_eV": null, "log_moment_slope_with_log_volume": 0.26, "hydrostatic_bulk_modulus_GPa": 155}, "ground_state": {"method": "r²SCAN", "program": "dft", "energy_above_hull_meV_per_atom": 39, "band_gap_eV": 1.04, "band_gap_with_spin_orbit_eV": 0.98, "magnetic_order": "antiferromagnetic"}, "notes_on_the_results": {"notes": ["With 2% less and more volume (steps of 0.02 in ln V), and the shape and atoms relaxed, in the same magnetic order, the pressure changes by +3.27 and −2.94 GPa, which is a bulk modulus of 155 GPa. Each 1% of volume changes a by 0.32%, b by 0.48% and c by 0.21%.", "The r²SCAN gap changes by +14 meV when squeezed and by −28 meV when stretched. Those make no single slope. The squeezed side alone gives a dE/d ln V of −0.68 eV and the stretched side −1.42, and neither counts as a result.", "The least direct gap changes by +24 meV when squeezed and by −78 meV when stretched. Those make no single slope. The squeezed side alone gives a dE/d ln V of −1.20 eV and the stretched side −3.92, and neither counts as a result.", "The integral of the spin density's size, which is 0.17 μB per atom, changes by −0.49% when squeezed and by +0.55% when stretched, so d ln m/d ln V is 0.26.", "The remaining notes are on the crystal's structure and ground state.", "Without a U, the gap in r²SCAN of a compound with moments on an open d shell can be several times too narrow."]}, "run_times": {"this_property": ["r²SCAN relaxation in a fixed cell, 6 runs (24 atoms, 128 k-points, spin-polarised): from 21 s (2 steps) to 48 s (5 steps) on 16 vCPUs (AMD EPYC), summing to 3.1 min.", "r²SCAN single point with band energies, 3 runs (24 atoms, 128 k-points, spin-polarised): from 19 s to 22 s (both of those: bands at 40 k-points) on 16 vCPUs (AMD EPYC), summing to 62 s.", "Together these used 66 vCPU-minutes."]}}